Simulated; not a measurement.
{"formula": "RhGe2Te2Se2", "space_group": "C2/m", "property": "Bader charges", "method": {"name": "r²SCAN+rVV10, with Bader's analysis of the density", "program": "our DFT code", "known_error": "In our tests on over 100 crystals, our DFT code's and VASP's mean charges of an element differed by 0.01 e in the median, and by about 0.3 e at most, in perchlorates, where our DFT code's match a calculation with all the electrons."}, "notes": ["A Bader charge is not an oxidation state: in a salt it's usually smaller, and in an alloy it also counts how the atoms share the space.", "Our own script averages the atoms' charges, and gives any maximum of the density on a bond between two like atoms of a non-metal or metalloid to those atoms.", "Electrons between the atoms, as in an electride, count as an atom's unless the density has a maximum there.", "The values leave out spin–orbit coupling."], "values": {"mean_charges_e": {"Rh": -0.32, "Ge": 0.62, "Te": 0.05, "Se": -0.51}, "mean_basin_volumes_Å3": {"Rh": 17.8, "Ge": 17.6, "Te": 29.4, "Se": 28.3}}, "structure": {"cell": {"a": 11.431, "b": 3.797, "c": 8.654, "beta": 116.2}, "sites": [["Rh", "2a", 0, 0, 0], ["Ge", "4i", 0.2341, 0, 0.1931], ["Te", "4i", 0.4662, 0, 0.1862], ["Se", "4i", 0.1856, 0, 0.6049]], "relaxed_in": "r²SCAN+rVV10", "starting_structure": "a calculated one from the Alexandria database"}, "ground_state": {"method": "r²SCAN+rVV10", "program": "our DFT code", "energy_above_hull_meV_per_atom": 84, "magnetic_order": "none"}, "run_times": {"this_property": ["Our DFT code, r²SCAN+rVV10 single point with Bader charges (7 atoms, 525 k-points): 16 s on 16 vCPUs (AMD EPYC)."]}}